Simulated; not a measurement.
{"formula": "Mg2Pt5In", "space_group": "Pbam", "property": "plasma frequency and Fermi velocity", "method": {"name": "r²SCAN", "program": "The DFT code and BoltzTraP2 26.3.1", "known_error": "In our tests on 28 metals, its plasma frequencies missed the measured ones by 13% in the median and were mostly too high, most of all in the magnets Fe and FeSn, at 1.7 and 2.6 times the measured."}, "notes": ["The sums over the Fermi surface are at 300 K, without spin–orbit coupling. The plasma frequency is Drude's, unscreened. All electrons are taken to have one mean free path λ, which isn't calculated. Correlations that make electrons heavier are left out."], "caution": "Some of these results are doubtful; see the notes after them.", "structure": {"cell": {"a": 5.596, "b": 11.133, "c": 4.059}, "sites": [["Mg", "4g", 0.2109, 0.1375, 0], ["Pt", "2b", 0, 0, 0.5], ["Pt", "4g", 0.2304, 0.3813, 0], ["Pt", "4h", 0.0302, 0.7476, 0.5], ["In", "2d", 0, 0.5, 0.5]], "relaxed_in": "r²SCAN", "starting_structure": "a calculated one from the Alexandria database"}, "values": {"plasma_frequency_eV": 3.79, "rms_fermi_velocity_1e5_m_per_s": 4.8, "resistivity_times_mean_free_path_1e-16_ohm_m2": 18.7, "lowest_plasma_frequency_eV": 3.74, "highest_plasma_frequency_eV": 3.87, "resistivity_times_mean_free_path_along_best_axis_1e-16_ohm_m2": 17.5, "resistivity_times_mean_free_path_along_worst_axis_1e-16_ohm_m2": 20.9}, "ground_state": {"method": "r²SCAN", "program": "dft", "energy_above_hull_meV_per_atom": 0, "magnetic_order": "none"}, "notes_on_the_results": {"notes": ["The plasma frequency is 3.87 eV along a, 3.75 along b and 3.74 along c, with a root mean square of 3.79. On their own k-mesh, these sums have 0.38 states per eV and atom at the Fermi level.", "The resistivity times λ is 17.5 × 10⁻¹⁶ Ω m² along c, 18.2 along a and 20.9 along b, with a harmonic mean of 18.7.", "A check of the slopes at some points suggests that the interpolation makes the plasma frequency about 4% too low."]}, "run_times": {"this_property": ["r²SCAN single point with band energies, 42 runs (16 atoms, 180 k-points): from 18 s (bands at 64 k-points) to 73 s (bands at 634 k-points) on 16 vCPUs, summing to 28 min.", "BoltzTraP2, band interpolation and Boltzmann transport, 5 runs (16 atoms, 9 bands): from 3 s (64 irreducible k-points) to 44 s (2,536 irreducible k-points) on 4 vCPUs (AMD EPYC), summing to 70 s.", "BoltzTraP2, band interpolation and Boltzmann transport, 2 runs (16 atoms, 9 bands): 2.8 min (6,800 irreducible k-points) and 13 min (13,717 irreducible k-points) on 32 vCPUs (AMD EPYC).", "Together these used 16 vCPU-hours."]}}